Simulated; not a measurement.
{"step": "Al(CH3)2ClI* → Al(CH3)ClI* + CH3*", "face": "Al₃Ti(110)", "about": "Part of a network of reactions for the thermal atomic layer deposition of Al3Ti on itself. The slab was cut from the crystal at rev-vdW-DF2's lattice (a = 3.833, c = 8.610 Å), and is 8.1 Å thick, with its lowest 57% of atoms held and Al outermost. In rev-vdW-DF2 it had the lowest surface energy of 23 endings of 9 low-index faces that aren't polar, each in its smallest cell, at chemical potentials midway between those of the film's equilibria with its two neighbouring solids. In rev-vdW-DF2's tests of this slab with Cl, CO and an adatom, a finer k-mesh than the energies' moved an energy of adsorption by up to 0.03 eV (1.9%), a wider cell (where the site was the same) by 0.007 eV (0.5%), and more held layers by 0.07 eV (4.5%), where the percentages are of those energies' mean size.", "method": "Plane-wave PAW DFT in our DFT code. rev-vdW-DF2 made the structures and vibrations, from starts that learned potentials proposed, and r²SCAN+rVV10, optB88-vdW and RPBE are single points on those structures. optB88-vdW is close kin to rev-vdW-DF2, so their agreement shows little, and RPBE has no dispersion, so it binds large fragments too weakly. A star marks what is adsorbed. Each fragment is alone in its cell on a clean face, where a film that grows is crowded and rough. Energies are electronic, with no zero-point energy unless they say so. The slab is Al66Ti18, with its lowest 48 atoms held, in a cell of 1.40 nm² by 27.5 Å, with a dipole correction. Its k-mesh is 2×2 shifted for structures and 3×3 shifted for energies, which are extrapolated from a Gaussian smearing of 0.2 eV. Each energy had a search for lower electronic states. rev-vdW-DF2's also tested for a magnet, and the other methods have spin only where it found one. Wavenumbers are with the slab held still, so by the reduced mass the stretch of a bond to one of its atoms is too low, by up to about half where that atom is much the lighter. Reactants and products are each at their lowest found, and apart, from runs that aren't among those timed here. Atoms count as bonded within 1.22 times the sum of their covalent radii plus 0.1 Å, and hollows of different stacking aren't told apart.", "search": "The learned potential PET-MAD began 18 scans and 40 guesses with the bonds half made, and refined the lowest, which it also tried at 24 other places. Another learned potential climbed from 32 copies of the lowest tops. DFT tried 3 of the lowest paths, and a lower one may exist. Moves between sites and conformers are taken to be faster than the step. One calculator jumped between all these structures, which is the likely cause of any warning on its trajectory's energy.", "known_errors": ["Against 15 barriers of small molecules on Ru, Rh, Ir and NiAl, derived from measurements (three are those of functionals that match molecular beams, one of them RPBE), the mean absolute error was 0.41 eV (46% of the mean size) in rev-vdW-DF2, 0.50 (55%) in r²SCAN+rVV10, 0.35 (39%) in optB88-vdW and 0.16 (18%) in RPBE. On average rev-vdW-DF2 put the 7 from the gas 0.56 eV (77%) too low, the 5 splittings on the surface 0.29 eV (31%) too low and the 3 recombinations 0.28 eV (22%) too high. In rev-vdW-DF2, 29 differences between them of over 0.2 eV (0.87 on average) were 58% off, and 86% had the right sign. So rev-vdW-DF2 missed our pass mark (0.2 eV and 25%, with differences under 50% off and 85% right in sign). RPBE met it. Trends between faces are barely tested. No measured case had a halogen, a precursor or a large ligand, or was on Mo or a silicide.", "In all 26 whole reactions that were checked against tabulated enthalpies (of metal halides, carbonyls and RuO₄), all four methods put the way from the gaseous precursor to the film too far uphill, by a mean 1.6 to 1.9 eV a molecule (47% to 57% of the mean size). Their spread doesn't show this error, and how it's shared among the steps is unknown.", "A random 162 steps were searched again on PET-MAD alone, about three times as hard and from another seed. In rev-vdW-DF2 its top was over 0.1 eV lower (about 14% of a typical barrier) in 24, and that much higher in 11. Only 10 of the lower ones were converged saddles that lead to the products, and those were at most 0.5 eV lower.", "As a test of the program alone, VASP made r²SCAN+rVV10 single points on the same structures for 1099 steps of smaller fragments without spin. Its barriers differed from our DFT code's by a mean 0.004 eV (0.6% of their mean size), and by at most 0.03."], "outcome": "The top is a saddle that was converged on DFT's forces, with a negative curvature along its mode. DFT relaxations from its two sides gave the structures before and after it. Those could stop at 0.05 eV/Å, so either may be a shelf and no true minimum.", "top_above_the_reactants_eV": {"rev-vdW-DF2": 1.09, "r²SCAN+rVV10": 1.15, "optB88-vdW": 1.08, "RPBE": 0.99, "range": "0.16 eV, 15% of their mean size (0.07 eV without RPBE)"}, "reaction_energy_eV": {"rev-vdW-DF2": -0.32, "r²SCAN+rVV10": -0.36, "optB88-vdW": -0.21, "RPBE": -0.18, "range": "0.18 eV, 67% of their mean size (0.15 eV without RPBE)", "signs": "agree"}, "rates": {"about": "By transition-state theory, at kT/h over the highest in free energy of the top and the two sides, with no tunnelling, diffusion or count of equivalent paths. Where two fragments meet, a constant is per site, and is to be multiplied by both coverages. The adsorbate's atoms vibrate harmonically on a rigid slab, with imaginary modes and those under 50 cm⁻¹ raised to that, which understates the entropy of what is loosely bound.", "°C": [200, 300, 400], "forward": {"rev-vdW-DF2_zero_point_change_to_the_top_eV": -0.02, "rev-vdW-DF2_prefactor_over_the_top_at_300_°C_per_s": "1.8e+13", "log10_rate_constant_per_s": {"rev-vdW-DF2": [1.8, 3.8, 5.3], "r²SCAN+rVV10": [1.1, 3.3, 4.8], "optB88-vdW": [1.9, 3.9, 5.3], "RPBE": [2.9, 4.7, 6.0], "range": [1.8, 1.4, 1.2], "range_without_RPBE": [0.8, 0.6, 0.5]}}, "backward": {"rev-vdW-DF2_zero_point_change_to_the_top_eV": 0.01, "rev-vdW-DF2_prefactor_over_the_top_at_300_°C_per_s": "6.4e+12", "log10_rate_constant_per_s": {"rev-vdW-DF2": [-2.3, 0.3, 2.2], "r²SCAN+rVV10": [-3.4, -0.6, 1.4], "optB88-vdW": [-1.1, 1.3, 3.0], "RPBE": [0.2, 2.4, 3.9], "range": [3.6, 3.0, 2.5], "range_without_RPBE": [2.3, 1.9, 1.6]}}}, "in_rev-vdW-DF2": {"apart": {"Al(CH3)2ClI*": "Cl to 1 Al; I to 1 Al", "Al(CH3)ClI*": "Al to 4 Al and 1 Ti; Cl to 1 Al; I to 1 Al", "CH3*": "C to 1 Al"}, "along_the_path": {"before": {"eV_against_the_top_on_the_structures_mesh": -1.04, "parting_Al1–C2_Å": 1.96, "bonded": "Cl to 1 Al; I to 1 Al"}, "top": {"eV_against_the_top_on_the_structures_mesh": 0.0, "parting_Al1–C2_Å": 3.85, "bonded": "C to 1 Al"}, "after": {"eV_against_the_top_on_the_structures_mesh": -1.46, "parting_Al1–C2_Å": 6.48, "bonded": "Al to 4 Al and 1 Ti; C to 1 Al; Cl to 1 Al; I to 2 Al"}}, "at_the_top": {"bonds_to_the_slab_Å": {"C2–Al(s)": [2.02]}, "own_bonds_Å": {"Al1–C6": 1.94, "Al1–Cl10": 2.12, "Al1–I11": 2.5}, "bader_charge_e": -0.77, "bader_charges_e": {"Al1": 2.19, "C2": -0.66, "C6": -0.74, "Cl10": -0.83, "I11": -0.73}, "work_function_eV": {"clean": 4.3, "with_it": 4.05}, "largest_move_of_a_slab_atom_Å": 0.29, "wavenumbers_cm-1": "81i 21i 6 13 27 36 42 72 95 107 112 132 148 285 453 477 590 627 654 666 699 1124 1184 1372 1385 1395 1396 2890 2946 2969 2995 3015 3045", "structure_Å": "Al1 0.00 0.00 3.99; C2 1.64 3.04 2.29; H3 1.19 3.93 2.78; H4 1.01 2.17 2.54; H5 2.64 2.88 2.73; C6 1.20 0.80 5.28; H7 1.06 0.32 6.26; H8 2.24 0.65 4.98; H9 1.02 1.88 5.39; Cl10 0.41 -1.95 3.26; I11 -2.20 0.96 3.31; Al(s) 1.68 3.24 0.29"}}, "notes": ["Past the top further bonds part, to give Al(CH3)Cl* + CH3* + I*, so the path doesn't end at the equation's products, and any backward rate follows only from detailed balance."], "run_times": ["a search for a fragment's poses with the learned potential PET-MAD (95 atoms): 676 s on 16 vCPUs (Intel Xeon).", "a search for a step's saddles with the learned potential PET-MAD (95 atoms): 2,161 s on 16 vCPUs (AMD EPYC).", "rev-vdW-DF2 search for a saddle and its ends in our DFT code, with the learned potential PET-MAD choosing the steps, 2 runs (95 atoms): 1,943 to 4,409 s each on 16 vCPUs (Intel Xeon).", "rev-vdW-DF2 relaxation of a slab in our DFT code (84 atoms): 22 s on 16 vCPUs (AMD EPYC).", "rev-vdW-DF2 single point on a slab in our DFT code, with a search for lower electronic states, 3 runs (84 to 95 atoms): 15 to 444 s each on 16 vCPUs (AMD EPYC, Intel Xeon).", "r²SCAN+rVV10 single point on a slab in our DFT code, with a search for lower electronic states, 2 runs (84 to 95 atoms): 85 to 268 s each on 16 vCPUs (AMD EPYC, Intel Xeon).", "optB88-vdW single point on a slab in our DFT code, with a search for lower electronic states, 2 runs (84 to 95 atoms): 29 to 54 s each on 16 vCPUs (AMD EPYC).", "RPBE single point on a slab in our DFT code, with a search for lower electronic states, 2 runs (84 to 95 atoms): 21 to 49 s each on 16 vCPUs (AMD EPYC, Intel Xeon).", "searches for saddles and their ends with a learned potential, and not DFT (95 atoms): 10 s on one shared H100.", "rev-vdW-DF2 force constants of an adsorbate by finite differences in our DFT code, 2 runs (95 atoms): 402 to 740 s each on 16 vCPUs (AMD EPYC, Intel Xeon)."]}